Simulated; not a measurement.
{"material": "amorphous Hf₀.₉Zn₀.₁O₁.₆₃N₀.₁₈ on GaN", "family": "amorphous insulators on GaN and silicon carbide", "design": {"channel": "GaN", "host": "Hf", "guest": "Zn", "share": 0.1, "nitrogen": 0.1}, "what": "one periodic stack of amorphous Hf₀.₉Zn₀.₁O₁.₆₃N₀.₁₈ and GaN(0001), with two interfaces", "formula": "Ga120Hf35Zn4H18N128O71", "method": "Quenched from the melt with the learned potential PET-MAD, and partly relaxed in r²SCAN with the channel's inner planes held. The barriers use this stack's line-up, HSE06 edges for the channel, and dielectric-dependent PBE0 edges for the vibrating glass. The channel is two mirrored halves, whose backs are capped with hydrogen and face each other across a gap.", "check_against_measurements": {"summary": "Barriers for holes were compared with 18 photoemission values from three groups, mostly of simple oxides on GaN. A change of insulator within one group's values was 0.63 eV off, against 1.03 eV for predicting no change, but among the metal oxides alone it was hardly better than predicting no change. Barriers for electrons failed the same check (1.6 eV off, no better than no change), and oxynitrides, the interface's own dipole and the other properties are unchecked.", "properties": {"barrier for holes": {"bar": "missed, with an error in a change of 0.63 eV, where 0.5 was allowed and predicting no change gives 1.03", "least_change_taken_as_resolved": "0.65 eV"}}, "failed": {"barrier for electrons": "an error in a change of 1.63 eV, against a bar of 0.50 and 1.60 for predicting no change"}}, "known_limit": "Against 12 measured cases on GaN and SiC, ten of this method's conduction edges were within about 0.8 eV, as often high as low. MgO's was about 3 eV too low, and that of an oxide of Al and Ti 1.5 eV too high. So a change in the barrier for electrons between insulators was no better than predicting none.", "caveats": ["By our own rule, a cell is partly crystallised if its cations' strongest Bragg peak is over half a perfect crystal's. Glassy ones have 0.15 to 0.4 of it, and some lie between.", "The hybrid's gaps of these glasses can miss those of real films by about 2 eV either way. Silica's is 9.9 eV against a measured 8.9 (Afanas'ev and Stesmans, 2000), and MgO's barriers on GaN are 2.3 eV for holes and 0.1 for electrons, against a measured 1.2 and 2.8 (Supardan and colleagues, 2019)."], "against_photoemission": "This very pair wasn't compared. In the check's HfO₂ on GaN, the barrier for holes is 0.31 eV above the median of 2 series of measurements (whose values span 1.3 eV). Nitrogen moves the valence edge, and this design may miss by another amount.", "quench_ps": 13.8, "partly_crystallised": false, "strongest_bragg_peak_of_the_cations": 0.263, "barriers_ev": {"electrons": 1.384, "holes": 0.578}, "r2scan_gap_at_one_k_point_ev": 2.018, "largest_force_left_ev_angstrom": 0.09, "structure_from_learned_potential": {"lattice_angstrom": [[9.567, 5.524, 0.0], [-9.567, 5.524, 0.0], [0.0, 0.0, 44.293]], "sites_fractional": [["Ga", 0.9936, 0.496, 0.6322], ["Ga", 0.1654, 0.8337, 0.6339], ["Ga", 0.9968, 0.9999, 0.6331], ["Ga", 0.1657, 0.3341, 0.6336], ["Ga", 0.3286, 0.6659, 0.6337], ["Ga", 0.3294, 0.1649, 0.6334], ["Ga", 0.4967, 0.5, 0.6325], ["Ga", 0.6637, 0.8319, 0.6322], ["Ga", 0.5001, 0.0006, 0.6357], ["Ga", 0.6616, 0.3321, 0.6315], ["Ga", 0.8323, 0.6658, 0.6328], ["Ga", 0.8293, 0.1656, 0.6315], ["N", 0.162, 0.6653, 0.6191], ["N", 0.3318, 0.9998, 0.6198], ["N", 0.1639, 0.1662, 0.619], ["N", 0.3311, 0.5008, 0.619], ["N", 0.496, 0.8311, 0.6196], ["N", 0.4942, 0.3326, 0.6188], ["N", 0.6636, 0.6648, 0.6184], ["N", 0.8308, 0.9988, 0.6183], ["N", 0.6633, 0.166, 0.6182], ["N", 0.8294, 0.4986, 0.6181], ["N", 0.9997, 0.8347, 0.6195], ["N", 0.9992, 0.332, 0.6189], ["Ga", 0.1664, 0.6668, 0.575], ["Ga", 0.3336, 1.0, 0.5755], ["Ga", 0.1665, 0.1667, 0.5749], ["Ga", 0.3331, 0.5003, 0.5749], ["Ga", 0.4993, 0.8333, 0.5753], ["Ga", 0.499, 0.3332, 0.5746], ["Ga", 0.6663, 0.6664, 0.5746], ["Ga", 0.8333, 0.9997, 0.5745], ["Ga", 0.6656, 0.1659, 0.5746], ["Ga", 0.8329, 0.4999, 0.5744], ["Ga", 0.0004, 0.8337, 0.5751], ["Ga", 0.0003, 0.3332, 0.5747], ["N", 0.0, 0.5, 0.5604], ["N", 0.1667, 0.8333, 0.5604], ["N", 0.0, 0.0, 0.5604], ["N", 0.1667, 0.3333, 0.5604], ["N", 0.3333, 0.6667, 0.5604], ["N", 0.3333, 0.1667, 0.5604], ["N", 0.5, 0.5, 0.5604], ["N", 0.6667, 0.8333, 0.5604], ["N", 0.5, 0.0, 0.5604], ["N", 0.6667, 0.3333, 0.5604], ["N", 0.8333, 0.6667, 0.5604], ["N", 0.8333, 0.1667, 0.5604], ["Ga", 0.0, 0.5, 0.5162], ["Ga", 0.1667, 0.8333, 0.5162], ["Ga", 0.0, 0.0, 0.5162], ["Ga", 0.1667, 0.3333, 0.5162], ["Ga", 0.3333, 0.6667, 0.5162], ["Ga", 0.3333, 0.1667, 0.5162], ["Ga", 0.5, 0.5, 0.5162], ["Ga", 0.6667, 0.8333, 0.5162], ["Ga", 0.5, 0.0, 0.5162], ["Ga", 0.6667, 0.3333, 0.5162], ["Ga", 0.8333, 0.6667, 0.5162], ["Ga", 0.8333, 0.1667, 0.5162], ["N", 0.1667, 0.6667, 0.5017], ["N", 0.3333, 1.0, 0.5017], ["N", 0.1667, 0.1667, 0.5017], ["N", 0.3333, 0.5, 0.5017], ["N", 0.5, 0.8333, 0.5017], ["N", 0.5, 0.3333, 0.5017], ["N", 0.6667, 0.6667, 0.5017], ["N", 0.8333, 1.0, 0.5017], ["N", 0.6667, 0.1667, 0.5017], ["N", 0.8333, 0.5, 0.5017], ["N", 0.0, 0.8333, 0.5017], ["N", 1.0, 0.3333, 0.5017], ["Ga", 0.1667, 0.6667, 0.4575], ["Ga", 0.3333, 1.0, 0.4575], ["Ga", 0.1667, 0.1667, 0.4575], ["Ga", 0.3333, 0.5, 0.4575], ["Ga", 0.5, 0.8333, 0.4575], ["Ga", 0.5, 0.3333, 0.4575], ["Ga", 0.6667, 0.6667, 0.4575], ["Ga", 0.8333, 1.0, 0.4575], ["Ga", 0.6667, 0.1667, 0.4575], ["Ga", 0.8333, 0.5, 0.4575], ["Ga", 0.0, 0.8333, 0.4575], ["Ga", 1.0, 0.3333, 0.4575], ["N", 0.0, 0.5, 0.4431], ["N", 0.1667, 0.8333, 0.4431], ["N", 0.0, 0.0, 0.4431], ["N", 0.1667, 0.3333, 0.4431], ["N", 0.3333, 0.6667, 0.4431], ["N", 0.3333, 0.1667, 0.4431], ["N", 0.5, 0.5, 0.4431], ["N", 0.6667, 0.8333, 0.4431], ["N", 0.5, 0.0, 0.4431], ["N", 0.6667, 0.3333, 0.4431], ["N", 0.8333, 0.6667, 0.4431], ["N", 0.8333, 0.1667, 0.4431], ["Ga", 0.0, 0.5, 0.3989], ["Ga", 0.1667, 0.8333, 0.3989], ["Ga", 0.0, 0.0, 0.3989], ["Ga", 0.1667, 0.3333, 0.3989], ["Ga", 0.3333, 0.6667, 0.3989], ["Ga", 0.3333, 0.1667, 0.3989], ["Ga", 0.5, 0.5, 0.3989], ["Ga", 0.6667, 0.8333, 0.3989], ["Ga", 0.5, 0.0, 0.3989], ["Ga", 0.6667, 0.3333, 0.3989], ["Ga", 0.8333, 0.6667, 0.3989], ["Ga", 0.8333, 0.1667, 0.3989], ["N", 0.1667, 0.6667, 0.3845], ["N", 0.3333, 1.0, 0.3845], ["N", 0.1667, 0.1667, 0.3845], ["N", 0.3333, 0.5, 0.3845], ["N", 0.5, 0.8333, 0.3845], ["N", 0.5, 0.3333, 0.3845], ["N", 0.6667, 0.6667, 0.3845], ["N", 0.8333, 1.0, 0.3845], ["N", 0.6667, 0.1667, 0.3845], ["N", 0.8333, 0.5, 0.3845], ["N", 0.0, 0.8333, 0.3845], ["N", 1.0, 0.3333, 0.3845], ["H", 0.3333, 1.0, 0.3614], ["H", 0.1667, 0.1667, 0.3614], ["H", 0.3333, 0.5, 0.3614], ["H", 0.5, 0.8333, 0.3614], ["H", 0.6667, 0.6667, 0.3614], ["H", 0.6667, 0.1667, 0.3614], ["H", 0.8333, 0.5, 0.3614], ["H", 0.0, 0.8333, 0.3614], ["H", 1.0, 0.3333, 0.3614], ["Ga", 0.0127, 0.5057, 0.9992], ["Ga", 0.1672, 0.8354, 0.9973], ["Ga", 0.0007, 0.9981, 0.0014], ["Ga", 0.1758, 0.34, 0.9992], ["Ga", 0.3371, 0.6704, 0.9992], ["Ga", 0.3392, 0.1728, 0.9983], ["Ga", 0.5078, 0.5051, 0.0015], ["Ga", 0.6739, 0.8425, 0.9988], ["Ga", 0.5054, 0.003, 0.007], ["Ga", 0.6729, 0.3374, 0.0017], ["Ga", 0.8385, 0.666, 0.0012], ["Ga", 0.8511, 0.1744, 0.0008], ["N", 0.1746, 0.6762, 0.0138], ["N", 0.336, 0.0028, 0.0125], ["N", 0.1712, 0.1685, 0.0128], ["N", 0.3415, 0.5073, 0.0148], ["N", 0.5043, 0.8355, 0.0144], ["N", 0.5036, 0.3348, 0.0149], ["N", 0.674, 0.6746, 0.0138], ["N", 0.8374, 0.0019, 0.016], ["N", 0.6754, 0.1692, 0.0138], ["N", 0.8415, 0.5005, 0.0153], ["N", 0.006, 0.8337, 0.0151], ["N", 0.0131, 0.3435, 0.0162], ["Ga", 0.1674, 0.6678, 0.0581], ["Ga", 0.3312, 0.9999, 0.0587], ["Ga", 0.167, 0.1675, 0.0579], ["Ga", 0.3337, 0.5006, 0.0586], ["Ga", 0.5004, 0.8314, 0.0592], ["Ga", 0.5, 0.3334, 0.0589], ["Ga", 0.668, 0.6682, 0.0584], ["Ga", 0.8336, 0.9999, 0.0591], ["Ga", 0.6699, 0.1686, 0.0593], ["Ga", 0.8354, 0.5005, 0.0589], ["Ga", 0.001, 0.8332, 0.0588], ["Ga", 0.0024, 0.3355, 0.0591], ["N", 0.0, 0.5, 0.0731], ["N", 0.1667, 0.8333, 0.0731], ["N", 0.0, 0.0, 0.0731], ["N", 0.1667, 0.3333, 0.0731], ["N", 0.3333, 0.6667, 0.0731], ["N", 0.3333, 0.1667, 0.0731], ["N", 0.5, 0.5, 0.0731], ["N", 0.6667, 0.8333, 0.0731], ["N", 0.5, 0.0, 0.0731], ["N", 0.6667, 0.3333, 0.0731], ["N", 0.8333, 0.6667, 0.0731], ["N", 0.8333, 0.1667, 0.0731], ["Ga", 0.0, 0.5, 0.1173], ["Ga", 0.1667, 0.8333, 0.1173], ["Ga", 0.0, 0.0, 0.1173], ["Ga", 0.1667, 0.3333, 0.1173], ["Ga", 0.3333, 0.6667, 0.1173], ["Ga", 0.3333, 0.1667, 0.1173], ["Ga", 0.5, 0.5, 0.1173], ["Ga", 0.6667, 0.8333, 0.1173], ["Ga", 0.5, 0.0, 0.1173], ["Ga", 0.6667, 0.3333, 0.1173], ["Ga", 0.8333, 0.6667, 0.1173], ["Ga", 0.8333, 0.1667, 0.1173], ["N", 0.1667, 0.6667, 0.1317], ["N", 0.3333, 1.0, 0.1317], ["N", 0.1667, 0.1667, 0.1317], ["N", 0.3333, 0.5, 0.1317], ["N", 0.5, 0.8333, 0.1317], ["N", 0.5, 0.3333, 0.1317], ["N", 0.6667, 0.6667, 0.1317], ["N", 0.8333, 1.0, 0.1317], ["N", 0.6667, 0.1667, 0.1317], ["N", 0.8333, 0.5, 0.1317], ["N", 0.0, 0.8333, 0.1317], ["N", 1.0, 0.3333, 0.1317], ["Ga", 0.1667, 0.6667, 0.1759], ["Ga", 0.3333, 1.0, 0.1759], ["Ga", 0.1667, 0.1667, 0.1759], ["Ga", 0.3333, 0.5, 0.1759], ["Ga", 0.5, 0.8333, 0.1759], ["Ga", 0.5, 0.3333, 0.1759], ["Ga", 0.6667, 0.6667, 0.1759], ["Ga", 0.8333, 1.0, 0.1759], ["Ga", 0.6667, 0.1667, 0.1759], ["Ga", 0.8333, 0.5, 0.1759], ["Ga", 0.0, 0.8333, 0.1759], ["Ga", 1.0, 0.3333, 0.1759], ["N", 0.0, 0.5, 0.1904], ["N", 0.1667, 0.8333, 0.1904], ["N", 0.0, 0.0, 0.1904], ["N", 0.1667, 0.3333, 0.1904], ["N", 0.3333, 0.6667, 0.1904], ["N", 0.3333, 0.1667, 0.1904], ["N", 0.5, 0.5, 0.1904], ["N", 0.6667, 0.8333, 0.1904], ["N", 0.5, 0.0, 0.1904], ["N", 0.6667, 0.3333, 0.1904], ["N", 0.8333, 0.6667, 0.1904], ["N", 0.8333, 0.1667, 0.1904], ["Ga", 0.0, 0.5, 0.2345], ["Ga", 0.1667, 0.8333, 0.2345], ["Ga", 0.0, 0.0, 0.2345], ["Ga", 0.1667, 0.3333, 0.2345], ["Ga", 0.3333, 0.6667, 0.2345], ["Ga", 0.3333, 0.1667, 0.2345], ["Ga", 0.5, 0.5, 0.2345], ["Ga", 0.6667, 0.8333, 0.2345], ["Ga", 0.5, 0.0, 0.2345], ["Ga", 0.6667, 0.3333, 0.2345], ["Ga", 0.8333, 0.6667, 0.2345], ["Ga", 0.8333, 0.1667, 0.2345], ["N", 0.1667, 0.6667, 0.249], ["N", 0.3333, 1.0, 0.249], ["N", 0.1667, 0.1667, 0.249], ["N", 0.3333, 0.5, 0.249], ["N", 0.5, 0.8333, 0.249], ["N", 0.5, 0.3333, 0.249], ["N", 0.6667, 0.6667, 0.249], ["N", 0.8333, 1.0, 0.249], ["N", 0.6667, 0.1667, 0.249], ["N", 0.8333, 0.5, 0.249], ["N", 0.0, 0.8333, 0.249], ["N", 1.0, 0.3333, 0.249], ["H", 0.3333, 1.0, 0.272], ["H", 0.1667, 0.1667, 0.272], ["H", 0.3333, 0.5, 0.272], ["H", 0.5, 0.8333, 0.272], ["H", 0.6667, 0.6667, 0.272], ["H", 0.6667, 0.1667, 0.272], ["H", 0.8333, 0.5, 0.272], ["H", 0.0, 0.8333, 0.272], ["H", 1.0, 0.3333, 0.272], ["N", 0.8051, 0.8302, 0.7292], ["Hf", 0.6821, 0.6675, 0.6988], ["O", 0.6619, 0.63, 0.8569], ["O", 0.3889, 0.9049, 0.9276], ["O", 0.7459, 0.9785, 0.7954], ["O", 0.4998, 0.8786, 0.7725], ["O", 0.403, 0.4985, 0.8345], ["O", 0.2734, 0.7847, 0.7302], ["O", 0.3331, 0.336, 0.7223], ["O", 0.51, 0.9998, 0.676], ["O", 0.8238, 0.6693, 0.6735], ["O", 0.9176, 0.8152, 0.8542], ["O", 0.6043, 0.6664, 0.7899], ["Hf", 0.3924, 0.5446, 0.9317], ["O", 0.368, 0.7922, 0.8241], ["Hf", 0.3151, 0.0342, 0.9216], ["O", 0.8432, 0.4028, 0.861], ["O", 0.1476, 0.4863, 0.7232], ["Hf", 0.9744, 0.4774, 0.8268], ["O", 0.6566, 0.4888, 0.7237], ["O", 0.2261, 0.3787, 0.9582], ["Hf", 0.388, 0.6657, 0.8599], ["O", 0.215, 0.5225, 0.9095], ["O", 0.8527, 0.6428, 0.9603], ["Hf", 0.499, 0.3121, 0.7022], ["Hf", 0.2077, 0.0486, 0.7792], ["Hf", 0.9944, 0.3393, 0.7477], ["O", 0.6741, 0.3486, 0.9602], ["O", 0.9743, 0.4839, 0.674], ["O", 0.696, 0.4367, 0.9039], ["O", 0.2503, 0.1505, 0.8913], ["Hf", 0.9413, 0.1014, 0.8103], ["Hf", 0.5757, 0.9712, 0.8215], ["O", 0.9893, 0.9592, 0.7889], ["Hf", 0.6016, 0.0993, 0.7496], ["O", 0.4965, 0.179, 0.906], ["O", 0.2847, 0.7466, 0.8807], ["Hf", 0.9744, 0.8117, 0.7415], ["O", 0.1609, 0.9673, 0.8285], ["Hf", 0.1232, 0.6423, 0.6987], ["N", 0.0416, 0.5169, 0.9565], ["Hf", 0.3546, 0.3187, 0.8642], ["O", 0.0911, 0.6976, 0.8296], ["Hf", 0.1985, 0.6935, 0.9258], ["O", 0.3766, 0.0264, 0.7775], ["O", 0.6834, 0.9923, 0.7311], ["Zn", 0.3545, 0.9401, 0.6993], ["Hf", 0.8561, 0.4715, 0.9361], ["O", 0.3482, 0.6839, 0.9572], ["Hf", 0.6395, 0.8085, 0.7594], ["O", 0.123, 0.8216, 0.7764], ["Hf", 0.8183, 0.5891, 0.8752], ["O", 0.6342, 0.3985, 0.7849], ["O", 0.9432, 0.4554, 0.7811], ["Hf", 0.079, 0.0338, 0.8665], ["O", 0.3389, 0.2431, 0.7904], ["O", 0.5078, 0.6623, 0.7266], ["N", 0.5248, 0.3306, 0.8431], ["O", 0.1568, 0.8428, 0.9533], ["Hf", 0.9613, 0.7945, 0.9301], ["O", 0.0079, 0.1982, 0.9022], ["O", 0.6698, 0.1125, 0.8561], ["O", 0.323, 0.1726, 0.6761], ["Hf", 0.2867, 0.7645, 0.7751], ["Hf", 0.5232, 0.3527, 0.9314], ["O", 0.1405, 0.0192, 0.7349], ["Hf", 0.8592, 0.2065, 0.8745], ["O", 0.1716, 0.8201, 0.6761], ["O", 0.3602, 0.1765, 0.9561], ["O", 0.642, 0.1548, 0.793], ["O", 0.1914, 0.3395, 0.6753], ["Hf", 0.742, 0.829, 0.8765], ["O", 0.8542, 0.6763, 0.7741], ["O", 0.1712, 0.509, 0.8413], ["Hf", 0.6133, 0.5311, 0.8177], ["O", 0.9546, 0.9494, 0.9042], ["Hf", 0.4954, 0.21, 0.8055], ["O", 0.1756, 0.9063, 0.8887], ["O", 0.5042, 0.7102, 0.9003], ["O", 0.6459, 0.3274, 0.6731], ["O", 0.8244, 0.5734, 0.8267], ["Zn", 0.8026, 0.3154, 0.691], ["Hf", 0.3347, 0.5116, 0.7038], ["Zn", 0.5476, 0.8811, 0.926], ["O", 0.9981, 0.0255, 0.6754], ["O", 0.243, 0.5691, 0.7819], ["Hf", 0.1585, 0.1711, 0.7016], ["O", 0.9906, 0.1772, 0.7228], ["Hf", 0.2159, 0.4032, 0.8117], ["O", 0.8676, 0.3196, 0.9124], ["Zn", 0.6113, 0.2499, 0.8695], ["O", 0.5858, 0.8233, 0.848], ["O", 0.2946, 0.6354, 0.6756], ["O", 0.6788, 0.8872, 0.958], ["Hf", 0.2573, 0.8691, 0.8501], ["O", 0.6878, 0.8341, 0.674], ["O", 0.9377, 0.272, 0.83], ["N", 0.7903, 0.2949, 0.7357], ["Hf", 0.8671, 0.0263, 0.9365], ["O", 0.4343, 0.0417, 0.8366], ["N", 0.4247, 0.4237, 0.9028], ["Hf", 0.0543, 0.3481, 0.9342], ["O", 0.8197, 0.1602, 0.6732], ["O", 0.4829, 0.1522, 0.7253], ["Hf", 0.8191, 0.0101, 0.6988], ["O", 0.5169, 0.5031, 0.9598], ["O", 0.4959, 0.5061, 0.6763], ["Hf", 0.7924, 0.4775, 0.7549], ["O", 0.9685, 0.9455, 0.961], ["N", 0.9856, 0.641, 0.9066], ["O", 0.8822, 0.0259, 0.8531], ["N", 0.9197, 0.1923, 0.9621], ["O", 0.729, 0.9898, 0.9016], ["N", 0.1586, 0.2197, 0.8384], ["Hf", 0.9722, 0.7758, 0.8123], ["O", 0.7736, 0.7062, 0.907], ["O", 0.9662, 0.636, 0.7261], ["O", 0.0646, 0.2645, 0.7807]]}, "structure_after_r2scan": {"lattice_angstrom": [[9.567, 5.524, 0.0], [-9.567, 5.524, 0.0], [0.0, 0.0, 44.293]], "sites_fractional": [["Ga", 0.9921, 0.4941, 0.6314], ["Ga", 0.1636, 0.8313, 0.6339], ["Ga", 0.9957, 0.9985, 0.6337], ["Ga", 0.1638, 0.3314, 0.6335], ["Ga", 0.3264, 0.6642, 0.6335], ["Ga", 0.3273, 0.1628, 0.6341], ["Ga", 0.4952, 0.4985, 0.6322], ["Ga", 0.6633, 0.8315, 0.6325], ["Ga", 0.4984, 0.0009, 0.6361], ["Ga", 0.66, 0.3308, 0.6322], ["Ga", 0.8312, 0.6648, 0.6331], ["Ga", 0.8278, 0.1631, 0.6319], ["N", 0.1606, 0.6635, 0.6187], ["N", 0.3301, 0.9982, 0.6198], ["N", 0.1626, 0.1642, 0.6191], ["N", 0.3293, 0.4993, 0.6188], ["N", 0.4951, 0.8314, 0.6201], ["N", 0.4926, 0.3306, 0.6189], ["N", 0.6628, 0.6641, 0.6185], ["N", 0.8303, 0.9974, 0.6183], ["N", 0.6621, 0.1651, 0.6185], ["N", 0.8274, 0.4974, 0.6181], ["N", 0.9984, 0.8335, 0.6196], ["N", 0.9974, 0.3296, 0.6187], ["Ga", 0.1662, 0.6667, 0.5748], ["Ga", 0.3334, 1.0, 0.5756], ["Ga", 0.1664, 0.1663, 0.5751], ["Ga", 0.3328, 0.5001, 0.5749], ["Ga", 0.4992, 0.8336, 0.5756], ["Ga", 0.4987, 0.3327, 0.5748], ["Ga", 0.6663, 0.6664, 0.5747], ["Ga", 0.8334, 0.9997, 0.5746], ["Ga", 0.6655, 0.166, 0.5749], ["Ga", 0.8324, 0.4998, 0.5745], ["Ga", 0.0002, 0.8337, 0.5753], ["Ga", 0.0001, 0.3327, 0.5747], ["N", 0.0, 0.5, 0.5604], ["N", 0.1667, 0.8333, 0.5604], ["N", 0.0, 0.0, 0.5604], ["N", 0.1667, 0.3333, 0.5604], ["N", 0.3333, 0.6667, 0.5604], ["N", 0.3333, 0.1667, 0.5604], ["N", 0.5, 0.5, 0.5604], ["N", 0.6667, 0.8333, 0.5604], ["N", 0.5, 0.0, 0.5604], ["N", 0.6667, 0.3333, 0.5604], ["N", 0.8333, 0.6667, 0.5604], ["N", 0.8333, 0.1667, 0.5604], ["Ga", 0.0, 0.5, 0.5162], ["Ga", 0.1667, 0.8333, 0.5162], ["Ga", 0.0, 0.0, 0.5162], ["Ga", 0.1667, 0.3333, 0.5162], ["Ga", 0.3333, 0.6667, 0.5162], ["Ga", 0.3333, 0.1667, 0.5162], ["Ga", 0.5, 0.5, 0.5162], ["Ga", 0.6667, 0.8333, 0.5162], ["Ga", 0.5, 0.0, 0.5162], ["Ga", 0.6667, 0.3333, 0.5162], ["Ga", 0.8333, 0.6667, 0.5162], ["Ga", 0.8333, 0.1667, 0.5162], ["N", 0.1667, 0.6667, 0.5017], ["N", 0.3333, 1.0, 0.5017], ["N", 0.1667, 0.1667, 0.5017], ["N", 0.3333, 0.5, 0.5017], ["N", 0.5, 0.8333, 0.5017], ["N", 0.5, 0.3333, 0.5017], ["N", 0.6667, 0.6667, 0.5017], ["N", 0.8333, 1.0, 0.5017], ["N", 0.6667, 0.1667, 0.5017], ["N", 0.8333, 0.5, 0.5017], ["N", 0.0, 0.8333, 0.5017], ["N", 1.0, 0.3333, 0.5017], ["Ga", 0.1667, 0.6667, 0.4575], ["Ga", 0.3333, 1.0, 0.4575], ["Ga", 0.1667, 0.1667, 0.4575], ["Ga", 0.3333, 0.5, 0.4575], ["Ga", 0.5, 0.8333, 0.4575], ["Ga", 0.5, 0.3333, 0.4575], ["Ga", 0.6667, 0.6667, 0.4575], ["Ga", 0.8333, 1.0, 0.4575], ["Ga", 0.6667, 0.1667, 0.4575], ["Ga", 0.8333, 0.5, 0.4575], ["Ga", 0.0, 0.8333, 0.4575], ["Ga", 1.0, 0.3333, 0.4575], ["N", 0.0, 0.5, 0.4431], ["N", 0.1667, 0.8333, 0.4431], ["N", 0.0, 0.0, 0.4431], ["N", 0.1667, 0.3333, 0.4431], ["N", 0.3333, 0.6667, 0.4431], ["N", 0.3333, 0.1667, 0.4431], ["N", 0.5, 0.5, 0.4431], ["N", 0.6667, 0.8333, 0.4431], ["N", 0.5, 0.0, 0.4431], ["N", 0.6667, 0.3333, 0.4431], ["N", 0.8333, 0.6667, 0.4431], ["N", 0.8333, 0.1667, 0.4431], ["Ga", 0.0, 0.5, 0.3989], ["Ga", 0.1667, 0.8333, 0.3989], ["Ga", 0.0, 0.0, 0.3989], ["Ga", 0.1667, 0.3333, 0.3989], ["Ga", 0.3333, 0.6667, 0.3989], ["Ga", 0.3333, 0.1667, 0.3989], ["Ga", 0.5, 0.5, 0.3989], ["Ga", 0.6667, 0.8333, 0.3989], ["Ga", 0.5, 0.0, 0.3989], ["Ga", 0.6667, 0.3333, 0.3989], ["Ga", 0.8333, 0.6667, 0.3989], ["Ga", 0.8333, 0.1667, 0.3989], ["N", 0.1667, 0.6667, 0.3845], ["N", 0.3333, 1.0, 0.3845], ["N", 0.1667, 0.1667, 0.3845], ["N", 0.3333, 0.5, 0.3845], ["N", 0.5, 0.8333, 0.3845], ["N", 0.5, 0.3333, 0.3845], ["N", 0.6667, 0.6667, 0.3845], ["N", 0.8333, 1.0, 0.3845], ["N", 0.6667, 0.1667, 0.3845], ["N", 0.8333, 0.5, 0.3845], ["N", 0.0, 0.8333, 0.3845], ["N", 1.0, 0.3333, 0.3845], ["H", 0.3333, 1.0, 0.3614], ["H", 0.1667, 0.1667, 0.3614], ["H", 0.3333, 0.5, 0.3614], ["H", 0.5, 0.8333, 0.3614], ["H", 0.6667, 0.6667, 0.3614], ["H", 0.6667, 0.1667, 0.3614], ["H", 0.8333, 0.5, 0.3614], ["H", 0.0, 0.8333, 0.3614], ["H", 1.0, 0.3333, 0.3614], ["Ga", 0.0105, 0.5038, 0.9985], ["Ga", 0.1642, 0.8333, 0.9972], ["Ga", 0.9977, 0.9958, 0.0005], ["Ga", 0.1727, 0.3379, 0.9987], ["Ga", 0.3345, 0.6688, 0.999], ["Ga", 0.3364, 0.1706, 0.9988], ["Ga", 0.505, 0.5034, 0.0014], ["Ga", 0.6708, 0.8406, 0.999], ["Ga", 0.5039, 0.0014, 0.0063], ["Ga", 0.6702, 0.336, 0.002], ["Ga", 0.8366, 0.6648, 0.0006], ["Ga", 0.8497, 0.1729, 0.0003], ["N", 0.1721, 0.6743, 0.0138], ["N", 0.3342, 0.0009, 0.0128], ["N", 0.168, 0.1665, 0.0128], ["N", 0.3389, 0.5054, 0.0147], ["N", 0.5017, 0.8338, 0.0147], ["N", 0.5011, 0.3336, 0.0151], ["N", 0.6721, 0.6729, 0.0137], ["N", 0.8354, 0.0002, 0.0159], ["N", 0.6737, 0.1678, 0.0139], ["N", 0.8396, 0.4996, 0.0152], ["N", 0.0035, 0.8324, 0.0149], ["N", 0.0114, 0.3422, 0.0159], ["Ga", 0.1669, 0.6675, 0.0578], ["Ga", 0.331, 0.9995, 0.0585], ["Ga", 0.1663, 0.1672, 0.0577], ["Ga", 0.3333, 0.5004, 0.0583], ["Ga", 0.5001, 0.8313, 0.0591], ["Ga", 0.4996, 0.3334, 0.0589], ["Ga", 0.6679, 0.6681, 0.0581], ["Ga", 0.8335, 0.9998, 0.0589], ["Ga", 0.6696, 0.1682, 0.059], ["Ga", 0.8355, 0.5006, 0.0586], ["Ga", 0.0006, 0.833, 0.0585], ["Ga", 0.0022, 0.3355, 0.0588], ["N", 0.0, 0.5, 0.0731], ["N", 0.1667, 0.8333, 0.0731], ["N", 0.0, 0.0, 0.0731], ["N", 0.1667, 0.3333, 0.0731], ["N", 0.3333, 0.6667, 0.0731], ["N", 0.3333, 0.1667, 0.0731], ["N", 0.5, 0.5, 0.0731], ["N", 0.6667, 0.8333, 0.0731], ["N", 0.5, 0.0, 0.0731], ["N", 0.6667, 0.3333, 0.0731], ["N", 0.8333, 0.6667, 0.0731], ["N", 0.8333, 0.1667, 0.0731], ["Ga", 0.0, 0.5, 0.1173], ["Ga", 0.1667, 0.8333, 0.1173], ["Ga", 0.0, 0.0, 0.1173], ["Ga", 0.1667, 0.3333, 0.1173], ["Ga", 0.3333, 0.6667, 0.1173], ["Ga", 0.3333, 0.1667, 0.1173], ["Ga", 0.5, 0.5, 0.1173], ["Ga", 0.6667, 0.8333, 0.1173], ["Ga", 0.5, 0.0, 0.1173], ["Ga", 0.6667, 0.3333, 0.1173], ["Ga", 0.8333, 0.6667, 0.1173], ["Ga", 0.8333, 0.1667, 0.1173], ["N", 0.1667, 0.6667, 0.1317], ["N", 0.3333, 1.0, 0.1317], ["N", 0.1667, 0.1667, 0.1317], ["N", 0.3333, 0.5, 0.1317], ["N", 0.5, 0.8333, 0.1317], ["N", 0.5, 0.3333, 0.1317], ["N", 0.6667, 0.6667, 0.1317], ["N", 0.8333, 1.0, 0.1317], ["N", 0.6667, 0.1667, 0.1317], ["N", 0.8333, 0.5, 0.1317], ["N", 0.0, 0.8333, 0.1317], ["N", 1.0, 0.3333, 0.1317], ["Ga", 0.1667, 0.6667, 0.1759], ["Ga", 0.3333, 1.0, 0.1759], ["Ga", 0.1667, 0.1667, 0.1759], ["Ga", 0.3333, 0.5, 0.1759], ["Ga", 0.5, 0.8333, 0.1759], ["Ga", 0.5, 0.3333, 0.1759], ["Ga", 0.6667, 0.6667, 0.1759], ["Ga", 0.8333, 1.0, 0.1759], ["Ga", 0.6667, 0.1667, 0.1759], ["Ga", 0.8333, 0.5, 0.1759], ["Ga", 0.0, 0.8333, 0.1759], ["Ga", 1.0, 0.3333, 0.1759], ["N", 0.0, 0.5, 0.1904], ["N", 0.1667, 0.8333, 0.1904], ["N", 0.0, 0.0, 0.1904], ["N", 0.1667, 0.3333, 0.1904], ["N", 0.3333, 0.6667, 0.1904], ["N", 0.3333, 0.1667, 0.1904], ["N", 0.5, 0.5, 0.1904], ["N", 0.6667, 0.8333, 0.1904], ["N", 0.5, 0.0, 0.1904], ["N", 0.6667, 0.3333, 0.1904], ["N", 0.8333, 0.6667, 0.1904], ["N", 0.8333, 0.1667, 0.1904], ["Ga", 0.0, 0.5, 0.2345], ["Ga", 0.1667, 0.8333, 0.2345], ["Ga", 0.0, 0.0, 0.2345], ["Ga", 0.1667, 0.3333, 0.2345], ["Ga", 0.3333, 0.6667, 0.2345], ["Ga", 0.3333, 0.1667, 0.2345], ["Ga", 0.5, 0.5, 0.2345], ["Ga", 0.6667, 0.8333, 0.2345], ["Ga", 0.5, 0.0, 0.2345], ["Ga", 0.6667, 0.3333, 0.2345], ["Ga", 0.8333, 0.6667, 0.2345], ["Ga", 0.8333, 0.1667, 0.2345], ["N", 0.1667, 0.6667, 0.249], ["N", 0.3333, 1.0, 0.249], ["N", 0.1667, 0.1667, 0.249], ["N", 0.3333, 0.5, 0.249], ["N", 0.5, 0.8333, 0.249], ["N", 0.5, 0.3333, 0.249], ["N", 0.6667, 0.6667, 0.249], ["N", 0.8333, 1.0, 0.249], ["N", 0.6667, 0.1667, 0.249], ["N", 0.8333, 0.5, 0.249], ["N", 0.0, 0.8333, 0.249], ["N", 1.0, 0.3333, 0.249], ["H", 0.3333, 1.0, 0.272], ["H", 0.1667, 0.1667, 0.272], ["H", 0.3333, 0.5, 0.272], ["H", 0.5, 0.8333, 0.272], ["H", 0.6667, 0.6667, 0.272], ["H", 0.6667, 0.1667, 0.272], ["H", 0.8333, 0.5, 0.272], ["H", 0.0, 0.8333, 0.272], ["H", 1.0, 0.3333, 0.272], ["N", 0.7953, 0.8231, 0.7293], ["Hf", 0.6759, 0.6643, 0.6981], ["O", 0.6429, 0.6188, 0.857], ["O", 0.3782, 0.9011, 0.9279], ["O", 0.7245, 0.9668, 0.7941], ["O", 0.4739, 0.8482, 0.7738], ["O", 0.3818, 0.4843, 0.8352], ["O", 0.2582, 0.7782, 0.731], ["O", 0.3283, 0.333, 0.722], ["O", 0.5036, 0.0111, 0.6766], ["O", 0.8224, 0.668, 0.6739], ["O", 0.8968, 0.8073, 0.8543], ["O", 0.5879, 0.6554, 0.7898], ["Hf", 0.3883, 0.5419, 0.9318], ["O", 0.341, 0.7782, 0.8242], ["Hf", 0.3012, 0.0279, 0.9225], ["O", 0.8369, 0.3965, 0.861], ["O", 0.1484, 0.486, 0.7222], ["Hf", 0.9659, 0.4763, 0.8274], ["O", 0.6478, 0.4857, 0.7232], ["O", 0.2197, 0.3761, 0.9581], ["Hf", 0.3685, 0.6545, 0.8605], ["O", 0.2122, 0.5212, 0.9091], ["O", 0.8473, 0.6388, 0.9601], ["Hf", 0.4925, 0.3059, 0.7025], ["Hf", 0.186, 0.035, 0.7813], ["Hf", 0.0081, 0.3625, 0.7526], ["O", 0.6668, 0.3419, 0.9609], ["O", 0.9706, 0.4786, 0.6729], ["O", 0.6865, 0.4299, 0.905], ["O", 0.2376, 0.1398, 0.8916], ["Hf", 0.9141, 0.0849, 0.8093], ["Hf", 0.5493, 0.9512, 0.8195], ["O", 0.969, 0.9495, 0.7906], ["Hf", 0.6244, 0.118, 0.7467], ["O", 0.4842, 0.1704, 0.9066], ["O", 0.2751, 0.7451, 0.8815], ["Hf", 0.9648, 0.802, 0.7404], ["O", 0.1407, 0.9568, 0.8298], ["Hf", 0.1129, 0.6331, 0.6983], ["N", 0.0367, 0.5125, 0.9559], ["Hf", 0.3449, 0.3098, 0.8652], ["O", 0.0704, 0.6914, 0.8314], ["Hf", 0.1883, 0.6897, 0.9259], ["O", 0.3422, 0.9951, 0.7843], ["O", 0.6707, 0.9804, 0.7304], ["Zn", 0.351, 0.9139, 0.6996], ["Hf", 0.8481, 0.4643, 0.9361], ["O", 0.343, 0.6816, 0.9575], ["Hf", 0.6199, 0.7944, 0.7587], ["O", 0.097, 0.8069, 0.7767], ["Hf", 0.801, 0.5764, 0.8753], ["O", 0.616, 0.3887, 0.7847], ["O", 0.9114, 0.4411, 0.7832], ["Hf", 0.0612, 0.026, 0.8673], ["O", 0.3237, 0.2292, 0.7896], ["O", 0.4981, 0.6544, 0.7258], ["N", 0.5093, 0.3161, 0.8426], ["O", 0.1478, 0.8375, 0.9539], ["Hf", 0.9506, 0.7885, 0.9286], ["O", 0.9999, 0.1936, 0.9005], ["O", 0.6678, 0.106, 0.852], ["O", 0.3195, 0.1698, 0.6764], ["Hf", 0.2629, 0.7567, 0.7762], ["Hf", 0.5164, 0.3462, 0.9317], ["O", 0.1288, 0.0106, 0.7359], ["Hf", 0.8481, 0.2035, 0.8738], ["O", 0.1652, 0.8101, 0.6756], ["O", 0.3517, 0.1706, 0.9568], ["O", 0.6205, 0.1375, 0.7909], ["O", 0.1859, 0.3336, 0.6749], ["Hf", 0.7232, 0.818, 0.8761], ["O", 0.8373, 0.6685, 0.7732], ["O", 0.1609, 0.5084, 0.8442], ["Hf", 0.592, 0.5184, 0.8179], ["O", 0.9343, 0.9417, 0.9041], ["Hf", 0.4789, 0.1982, 0.804], ["O", 0.1538, 0.8932, 0.8913], ["O", 0.4971, 0.7062, 0.9003], ["O", 0.6428, 0.3245, 0.6736], ["O", 0.804, 0.5631, 0.8267], ["Zn", 0.8036, 0.3123, 0.6906], ["Hf", 0.3286, 0.5053, 0.7023], ["Zn", 0.5366, 0.8782, 0.9251], ["O", 0.9961, 0.021, 0.6759], ["O", 0.1769, 0.542, 0.7817], ["Hf", 0.1513, 0.1667, 0.7033], ["O", 0.9893, 0.1768, 0.7232], ["Hf", 0.1829, 0.3776, 0.8162], ["O", 0.8604, 0.3132, 0.9126], ["Zn", 0.5724, 0.2061, 0.8671], ["O", 0.566, 0.8127, 0.8471], ["O", 0.2917, 0.6355, 0.6751], ["O", 0.6698, 0.8845, 0.9584], ["Hf", 0.2389, 0.8611, 0.8513], ["O", 0.6859, 0.8337, 0.674], ["O", 0.946, 0.2755, 0.8296], ["N", 0.8006, 0.3016, 0.7353], ["Hf", 0.8537, 0.0199, 0.9364], ["O", 0.4224, 0.0324, 0.8398], ["N", 0.4154, 0.4154, 0.9039], ["Hf", 0.0497, 0.3434, 0.9327], ["O", 0.8138, 0.1522, 0.6733], ["O", 0.4865, 0.1636, 0.7303], ["Hf", 0.8201, 0.0087, 0.7003], ["O", 0.5119, 0.4997, 0.9599], ["O", 0.4916, 0.5038, 0.6753], ["Hf", 0.7769, 0.4741, 0.7554], ["O", 0.9593, 0.9405, 0.9605], ["N", 0.9725, 0.6318, 0.9063], ["O", 0.8667, 0.0189, 0.8523], ["N", 0.9196, 0.1893, 0.9619], ["O", 0.7159, 0.9871, 0.9014], ["N", 0.1476, 0.2095, 0.8404], ["Hf", 0.9488, 0.7643, 0.8128], ["O", 0.7609, 0.6981, 0.9069], ["O", 0.9576, 0.6244, 0.7263], ["O", 0.052, 0.2489, 0.781]]}, "definitions": "The barrier for holes is the channel's valence edge less the insulator's, and that for electrons is the insulator's conduction edge less the channel's. By our own rule, the glass's valence edge passes over one filled level for every 20 anions, which in oxides usually puts it 0.2 to 0.7 eV under the highest, and with nitrogen can put it further. Its conduction edge passes over up to as many empty levels that are spread over fewer than ten atoms.", "run_times": ["r²SCAN and HSE06 on the channel's crystal (4 atoms): 11 s on 16 vCPUs (Intel Xeon).", "melt, quench and vibrations of the glass with PET-MAD, 6 runs (104 atoms): 1,838 to 2,711 s each on 4 vCPUs (AMD EPYC).", "r²SCAN relaxation of the glass in the DFT code, 6 runs (104 atoms): 226 to 675 s each on 16 vCPUs (AMD EPYC, Intel Xeon).", "levels of the glass in the DFT code, once with HSE06 and twice with dielectric-dependent PBE0, 6 runs (104 atoms): 447 to 1,180 s each on 16 vCPUs (AMD EPYC, Intel Xeon).", "melt and quench of the insulator on the channel with PET-MAD, 10 runs (286 atoms): 739 to 1,872 s each on 16 vCPUs (AMD EPYC, Intel Xeon).", "r²SCAN relaxation of the stack in the DFT code, 10 runs (376 atoms): 419 to 1,129 s each on 16 vCPUs (AMD EPYC, Intel Xeon)."]}